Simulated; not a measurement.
{"material": "amorphous SiO₂/largely crystalline HfO₂ with an oxide layer of 50% In and 50% U", "family": "dipole layers between amorphous silica and largely crystalline hafnia", "design": {"dopant": "U", "codopant": "In", "share": 50}, "added_cations_1e14_per_cm2": {"In": 3.63, "U": 3.63}, "method": "Learned potentials made this structure. NEP89 quenched the two films, and PET-MAD relaxed them, and then, with every mass set to 25 u, melted the middle of the stack at 5000 K, held it at 3200 K for 4.5 ps, cooled it to 1400 K in 9 ps and then to 100 K, and relaxed it. r²SCAN at 500 eV (PAW, Γ point, dipole correction) then relaxed it for up to 12 steps, towards 0.12 eV/Å. Atoms tagged 0 stayed where the potentials put them, and those tagged 2 moved as one body. The undoped stacks' and crystalline oxides' values were calculated beforehand in the DFT code, with the same PAW files. A threshold shift is the vacuum step of a blank, which is the same stack with a layer of HfO₂, less this stack's.", "check_against_measurements": "This method missed its check: for six elements, differences between mean shifts were 0.32 V off, where 0.25 was allowed and predicting no change gives 0.44. That supports a large change's direction, and not its size. The other quantities are unchecked. No measured shift was compared for In. No measured shift was compared for U.", "limits": "There is no silicon channel, gate metal or fixed charge, and the layer was put at the interface by hand. The potentials have no explicit long-range electrostatics. PET-MAD's energies favour large dipoles more than r²SCAN's do, so it probably exaggerates differences between layers. The slab's free faces can set its gap. The melt's height is fixed by an assumed volume for each oxide, which the added thickness mostly repeats.", "note": "This is one small glass. Its step scatters from glass to glass by 0.6 to 1.2 V, depending on the layer, so only the mean of many is a prediction. A state's shares are as the DFT code divides it among the atoms, and another division would give other shares.", "zero_of_the_shifts": "The blank only adds HfO₂ to HfO₂, which should shift nothing, yet its vacuum step lies 0.26 ± 0.05 V from that of the stack with no layer, for an unknown cause. So the zero of these shifts is unsure by about that much, and those from the blank were mostly more negative than the measured ones. This layer's mean shift is negative from the blank and positive from the stack with no layer, so the calculation doesn't show which way it moves a threshold.", "threshold_shift_of_all_cells_V": {"mean": -0.14, "standard_error": 0.062, "cells": 125, "mean_from_the_stack_with_no_layer": 0.115}, "r2SCAN": {"vacuum_step_hafnia_less_silica_eV": -1.696, "slab_gap_eV": 1.492, "highest_filled_state_shares": {"Si": 0.0, "O": 0.95, "Hf": 0.05, "In": 0.0, "U": 0.0}, "lowest_empty_state_shares": {"Si": 0.0, "O": 0.09, "Hf": 0.0, "In": 0.0, "U": 0.91}, "threshold_shift_V": -0.609, "largest_force_left_eV_per_angstrom": 0.078, "dopants": {"In": {"effective_coordination_number": 4.88, "oxygen_bond_angstrom": 2.143, "share_of_its_oxygens_on_Si": 0.39, "share_of_its_oxygens_on_Hf": 0.5}, "U": {"effective_coordination_number": 4.93, "oxygen_bond_angstrom": 2.041, "share_of_its_oxygens_on_Si": 0.23, "share_of_its_oxygens_on_Hf": 0.73}}, "Si_O_Si_bridges": 39, "oxygens_on_one_Si": 18, "O_O_bonds": 0}, "structure_from_the_learned_potentials": {"cell_angstrom": [10.5, 10.5, 30.0], "elements": "Si O Si Si Si O O Si O O Si O O O O O Si O Si O O O O Si O Si Si O O O O Si O O O Si Si Si O O O Si Si Si Si O Si O O O O O O Si O O Si O O O O O O O O O Si O O Si O O Hf Hf O O O O Hf O Hf O O O O O O O Hf O O O O Hf Hf O O O Hf Hf O O Hf Hf O O O Hf O O O O O O O Hf Hf O Hf O O O O O O O O Hf O Hf O Hf Hf O O Hf O Hf O Hf O Hf Hf O O O In O U In O O In O O O O O U O U O O O O O O O U In", "tags": "00010100000110000111010101100011010000111011011010101100001101001110101121222121112211121121222212212221221122112221221111221112121121122122111111111111111111111111111111", "positions_angstrom": [[4.517, 4.554, 6.274], [3.075, 4.313, 6.968], [4.161, 9.939, 6.292], [6.764, 8.775, 12.235], [8.043, 7.101, 6.357], [4.248, 0.841, 10.32], [4.951, 3.144, 5.618], [3.866, 0.668, 8.772], [1.1, 3.578, 8.635], [8.564, 9.489, 8.723], [5.426, 1.963, 6.635], [10.229, 10.087, 10.855], [6.15, 2.291, 14.35], [9.339, 2.092, 8.363], [1.422, 2.11, 6.527], [8.844, 5.83, 5.761], [1.598, 0.598, 7.108], [1.07, 3.004, 14.78], [3.424, 1.13, 11.7], [7.603, 9.768, 11.246], [9.036, 8.365, 6.419], [5.385, 5.482, 12.372], [6.899, 2.22, 7.201], [7.15, 3.124, 15.308], [2.257, 0.732, 8.586], [5.112, 6.485, 11.126], [8.903, 9.307, 10.334], [7.51, 6.721, 7.855], [4.508, 1.939, 7.989], [8.569, 0.456, 6.466], [1.834, 5.88, 12.746], [9.108, 7.118, 12.258], [5.689, 4.797, 7.381], [10.064, 3.574, 12.97], [2.621, 10.382, 6.072], [6.006, 6.187, 8.154], [9.541, 4.578, 6.476], [8.461, 1.982, 6.982], [3.526, 6.736, 10.999], [5.736, 5.955, 9.721], [9.169, 7.754, 10.745], [9.264, 9.726, 7.256], [2.298, 7.663, 16.779], [10.043, 3.632, 14.594], [1.624, 3.633, 7.082], [1.868, 0.79, 11.459], [1.013, 9.947, 11.868], [5.227, 0.574, 5.82], [7.757, 7.722, 12.97], [0.638, 4.596, 6.217], [8.749, 2.815, 15.108], [5.017, 7.252, 7.433], [1.806, 8.522, 11.668], [2.628, 7.228, 12.28], [9.304, 4.631, 8.11], [4.519, 5.859, 5.284], [5.155, 7.275, 5.806], [0.322, 10.137, 7.3], [7.619, 9.44, 17.446], [4.011, 0.146, 12.791], [6.736, 7.377, 5.422], [0.833, 7.517, 16.106], [4.384, 8.617, 5.385], [4.37, 9.854, 7.931], [8.83, 5.575, 11.994], [9.782, 3.584, 10.535], [8.937, 3.985, 11.847], [8.979, 3.137, 5.96], [3.564, 7.768, 13.546], [10.008, 3.449, 8.995], [8.779, 4.769, 17.83], [2.993, 0.75, 15.11], [3.648, 2.958, 23.196], [0.179, 8.928, 19.315], [8.891, 1.547, 22.711], [3.65, 1.586, 24.671], [1.9, 4.076, 22.894], [5.104, 4.908, 17.134], [0.149, 2.962, 23.192], [7.009, 5.544, 19.89], [5.435, 1.601, 20.593], [3.909, 4.384, 14.522], [5.396, 1.548, 22.71], [3.645, 6.846, 24.642], [6.78, 4.699, 14.964], [9.933, 4.976, 20.445], [7.043, 0.302, 20.941], [1.903, 9.333, 22.882], [5.318, 6.684, 20.437], [3.046, 6.219, 16.694], [7.148, 4.407, 24.715], [0.132, 2.336, 20.923], [3.644, 4.404, 24.716], [0.151, 8.216, 23.162], [5.396, 5.554, 24.28], [8.896, 4.073, 22.9], [7.135, 2.846, 20.992], [3.654, 9.642, 24.7], [8.901, 0.292, 24.288], [10.37, 8.899, 14.801], [5.396, 4.074, 22.904], [0.15, 4.406, 24.709], [7.151, 8.213, 23.167], [3.108, 4.601, 18.092], [0.147, 6.846, 24.634], [5.394, 6.801, 22.688], [9.429, 7.381, 18.673], [8.874, 6.578, 20.518], [5.405, 9.331, 22.885], [1.9, 6.806, 22.684], [5.325, 8.088, 18.961], [6.094, 9.369, 13.603], [7.145, 1.588, 24.672], [0.152, 9.644, 24.7], [0.15, 1.587, 24.662], [8.725, 1.392, 20.651], [3.652, 8.214, 23.164], [7.145, 6.846, 24.643], [7.145, 3.816, 18.762], [3.773, 8.158, 20.922], [5.373, 2.842, 18.974], [10.028, 5.099, 15.21], [8.892, 6.802, 22.685], [7.155, 9.643, 24.706], [6.807, 2.744, 16.862], [3.738, 2.762, 21.161], [1.536, 10.333, 19.871], [1.9, 5.554, 24.273], [0.59, 10.207, 16.303], [7.145, 2.96, 23.197], [8.71, 2.57, 19.036], [4.143, 9.585, 14.424], [8.898, 5.554, 24.275], [8.717, 10.114, 14.744], [3.293, 2.829, 16.94], [5.403, 0.292, 24.289], [1.904, 1.55, 22.709], [10.472, 3.763, 19.0], [8.9, 9.331, 22.883], [1.903, 0.292, 24.286], [5.502, 0.246, 18.922], [2.096, 1.706, 20.62], [9.839, 6.168, 16.852], [0.966, 5.166, 17.851], [7.19, 7.888, 20.964], [1.977, 3.277, 19.313], [5.697, 3.477, 12.734], [10.422, 7.998, 20.995], [1.72, 1.386, 16.365], [2.217, 3.974, 13.247], [3.77, 0.331, 20.802], [1.99, 8.134, 18.348], [5.05, 1.55, 17.202], [0.439, 2.196, 17.485], [7.538, 3.254, 11.897], [10.246, 7.583, 13.272], [5.495, 10.379, 15.881], [3.218, 8.734, 16.062], [4.933, 5.788, 15.338], [3.995, 5.514, 19.606], [3.633, 9.435, 19.306], [9.218, 10.227, 19.583], [0.728, 10.092, 13.45], [5.719, 7.978, 11.338], [5.815, 7.458, 15.8], [3.627, 2.721, 12.187], [8.81, 7.697, 15.772], [3.182, 0.32, 17.941], [7.237, 9.149, 15.584], [7.118, 9.366, 19.427]]}, "structure_after_r2SCAN": {"cell_angstrom": [10.5, 10.5, 30.0], "elements": "Si O Si Si Si O O Si O O Si O O O O O Si O Si O O O O Si O Si Si O O O O Si O O O Si Si Si O O O Si Si Si Si O Si O O O O O O Si O O Si O O O O O O O O O Si O O Si O O Hf Hf O O O O Hf O Hf O O O O O O O Hf O O O O Hf Hf O O O Hf Hf O O Hf Hf O O O Hf O O O O O O O Hf Hf O Hf O O O O O O O O Hf O Hf O Hf Hf O O Hf O Hf O Hf O Hf Hf O O O In O U In O O In O O O O O U O U O O O O O O O U In", "tags": "00010100000110000111010101100011010000111011011010101100001101001110101121222121112211121121222212212221221122112221221111221112121121122122111111111111111111111111111111", "positions_angstrom": [[4.517, 4.554, 6.274], [3.075, 4.313, 6.968], [4.161, 9.939, 6.292], [6.638, 8.757, 12.176], [8.043, 7.101, 6.357], [4.218, 0.826, 10.329], [4.951, 3.144, 5.618], [3.866, 0.668, 8.772], [1.1, 3.578, 8.635], [8.564, 9.489, 8.723], [5.426, 1.963, 6.635], [10.116, 10.022, 10.929], [6.023, 2.199, 14.244], [9.339, 2.092, 8.363], [1.422, 2.11, 6.527], [8.844, 5.83, 5.761], [1.598, 0.598, 7.108], [0.933, 2.963, 14.728], [3.309, 1.108, 11.649], [7.489, 9.741, 11.2], [9.036, 8.365, 6.419], [5.289, 5.456, 12.35], [6.899, 2.22, 7.201], [7.001, 3.06, 15.203], [2.257, 0.732, 8.586], [5.019, 6.451, 11.089], [8.812, 9.274, 10.328], [7.51, 6.721, 7.855], [4.508, 1.939, 7.989], [8.569, 0.456, 6.466], [1.685, 5.845, 12.677], [8.966, 7.083, 12.225], [5.689, 4.797, 7.381], [9.962, 3.527, 12.919], [2.621, 10.382, 6.072], [6.006, 6.187, 8.154], [9.541, 4.578, 6.476], [8.461, 1.982, 6.982], [3.426, 6.65, 10.951], [5.709, 5.939, 9.716], [9.02, 7.705, 10.71], [9.264, 9.726, 7.256], [2.152, 7.613, 16.691], [9.899, 3.583, 14.54], [1.624, 3.633, 7.082], [1.762, 0.753, 11.381], [0.955, 9.9, 11.847], [5.227, 0.574, 5.82], [7.61, 7.695, 12.934], [0.638, 4.596, 6.217], [8.601, 2.756, 15.019], [5.017, 7.252, 7.433], [1.733, 8.478, 11.609], [2.519, 7.164, 12.216], [9.304, 4.631, 8.11], [4.519, 5.859, 5.284], [5.155, 7.275, 5.806], [0.322, 10.137, 7.3], [7.489, 9.513, 17.316], [3.832, 0.11, 12.76], [6.736, 7.377, 5.422], [0.71, 7.452, 15.978], [4.384, 8.617, 5.385], [4.37, 9.854, 7.931], [8.695, 5.533, 12.008], [9.754, 3.603, 10.526], [8.836, 3.954, 11.797], [8.979, 3.137, 5.96], [3.459, 7.68, 13.5], [10.008, 3.449, 8.995], [8.574, 4.77, 17.697], [2.894, 0.728, 15.092], [3.443, 3.021, 23.045], [-0.014, 8.953, 19.152], [8.686, 1.61, 22.56], [3.445, 1.649, 24.519], [1.696, 4.139, 22.743], [4.98, 4.886, 16.956], [-0.056, 3.024, 23.04], [6.833, 5.587, 19.759], [5.219, 1.648, 20.451], [3.739, 4.339, 14.407], [5.192, 1.61, 22.559], [3.441, 6.909, 24.49], [6.598, 4.623, 14.825], [9.74, 4.998, 20.292], [6.832, 0.349, 20.8], [1.698, 9.396, 22.731], [5.146, 6.708, 20.313], [2.918, 6.175, 16.601], [6.944, 4.469, 24.563], [-0.067, 2.353, 20.749], [3.44, 4.467, 24.565], [-0.053, 8.279, 23.011], [5.192, 5.617, 24.129], [8.692, 4.136, 22.748], [6.919, 2.899, 20.816], [3.449, 9.705, 24.549], [8.696, 0.354, 24.137], [10.276, 8.885, 14.739], [5.191, 4.137, 22.753], [-0.054, 4.469, 24.558], [6.946, 8.276, 23.015], [2.959, 4.562, 17.996], [-0.057, 6.909, 24.483], [5.189, 6.864, 22.537], [9.26, 7.391, 18.532], [8.697, 6.609, 20.388], [5.201, 9.394, 22.734], [1.696, 6.869, 22.533], [5.143, 8.103, 18.81], [5.957, 9.376, 13.528], [6.941, 1.651, 24.52], [-0.052, 9.706, 24.549], [-0.055, 1.65, 24.51], [8.522, 1.422, 20.514], [3.448, 8.276, 23.013], [6.941, 6.909, 24.492], [6.949, 3.842, 18.658], [3.589, 8.176, 20.765], [5.145, 2.877, 18.809], [9.857, 5.056, 15.131], [8.688, 6.865, 22.534], [6.95, 9.706, 24.554], [6.651, 2.702, 16.755], [3.529, 2.779, 21.002], [1.359, 10.345, 19.702], [1.695, 5.617, 24.122], [0.445, 10.142, 16.307], [6.941, 3.023, 23.046], [8.514, 2.584, 18.895], [3.989, 9.542, 14.366], [8.693, 5.617, 24.124], [8.59, 10.042, 14.599], [3.127, 2.824, 16.816], [5.198, 0.355, 24.138], [1.699, 1.612, 22.558], [10.285, 3.743, 18.882], [8.696, 9.394, 22.732], [1.699, 0.355, 24.135], [5.295, 0.262, 18.783], [1.898, 1.7, 20.491], [9.693, 6.129, 16.774], [0.798, 5.153, 17.743], [6.999, 7.933, 20.813], [1.794, 3.246, 19.158], [5.595, 3.43, 12.643], [10.227, 8.052, 20.841], [1.564, 1.36, 16.292], [2.02, 3.919, 13.125], [3.582, 0.326, 20.679], [1.824, 8.094, 18.246], [4.885, 1.542, 17.04], [0.228, 2.185, 17.328], [7.441, 3.209, 11.801], [10.114, 7.592, 13.206], [5.373, 10.299, 15.819], [3.086, 8.694, 16.007], [4.77, 5.75, 15.174], [3.859, 5.509, 19.476], [3.468, 9.445, 19.159], [9.036, 10.254, 19.47], [0.773, 10.038, 13.456], [5.569, 7.964, 11.306], [5.689, 7.398, 15.641], [3.496, 2.697, 12.12], [8.664, 7.694, 15.708], [3.0, 0.342, 17.81], [7.111, 9.09, 15.478], [6.938, 9.408, 19.294]]}, "run_times": ["melt and quench of 2 cells with the learned potential PET-MAD, 64 runs (170 atoms): 2,720 to 5,560 s each on 4 vCPUs (AMD EPYC, Intel Xeon).", "r²SCAN relaxation, 128 runs (170 atoms): 458 to 3,159 s each on 16 vCPUs (AMD EPYC, Intel Xeon).", "HSE06 single point, 4 runs (170 atoms): 828 to 1,350 s each on 16 vCPUs (AMD EPYC, Intel Xeon)."]}